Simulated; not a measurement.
{"formula": "Cs2TlPuBr6", "space_group": "Pmmn", "property": "magnetic ordering temperature, exchange couplings and magnons", "method": {"name": "r²SCAN+U (U = 1 eV on Pu) fit to collinear orders' energies, with a classical Monte Carlo", "program": "The DFT code and UppASD 6.0.2", "known_error": "Our tests had too few crystals with such spins to give its error."}, "notes": ["These values belong to the calculated collinear order, which may well not be the real one, and another order would have others.", "The couplings are from the energies of collinear orders, with the relaxed crystal held. 13 runs were made, in cells of up to 40 atoms. The k-meshes have 8 to 18 points. The order's distortion, which is averaged out of the structure, is left out of these runs too. It lowers the calculated order, so the model can understate that order's stability and its ordering temperature.", "The Curie–Weiss temperature is much rougher than an ordering temperature, and can have the wrong sign where couplings compete.", "With the same couplings, quantum spins S would have mean-field and Curie–Weiss temperatures (S + 1)/S times as large as these classical ones.", "With a U the couplings and magnons may still be too strong. Classical spins order too low, which can hide that in the temperature.", "The remaining notes are on the crystal's structure and ground state.", "With spin–orbit coupling a gap in r²SCAN+U is usually too narrow, so it needn't be nearer the real one than the gap without.", "r²SCAN+U can choose the wrong magnetic order, or give one to a crystal that really has none."], "caution": "Some of these results are doubtful; see the notes after them.", "values": {"curie_temperature_K": null}, "structure": {"origin_choice": 2, "cell": {"a": 8.203, "b": 11.999, "c": 9.072}, "sites": [["Cs", "4e", 0.25, 0.0293, 0.1971], ["Tl", "2a", 0.25, 0.25, 0.7083], ["Pu", "2b", 0.25, 0.75, 0.7868], ["Br", "4e", 0.25, 0.5113, 0.7927], ["Br", "4f", 0.0094, 0.25, 0.4237], ["Br", "4f", 0.5079, 0.25, 0.9815]], "relaxed_in": "r²SCAN+U (U = 1 eV on Pu)", "starting_structure": "a calculated one from the Alexandria database"}, "ground_state": {"method": "r²SCAN+U", "program": "dft", "energy_above_hull_meV_per_atom": 29, "magnetic_order": "ferromagnetic", "kind_of_order_is_decided_in_this_method": false}, "notes_on_the_results": {"notes": ["The fit is too poor for any of the figures below to be given as a value. Such a misfit comes from couplings of more than two spins, from orbitals that are filled differently in different orders, or from longer couplings than could be fitted.", "They are fitted to E = −Σ J e·e over pairs of unit vectors, so a positive J favours parallel spins. There are 4 couplings, out to 9.1 Å, which take in those of longer bonds. Of the couplings, 3 are too small to tell from none, and taken as none. The fit misses the energies by 0.10 meV per spin, where those energies span 0.31 meV per spin. The spins are Pu 5.0 μB, by the orders' net moments. Spin–orbit coupling is left out, and the functional describes the f moments of Pu badly, so what follows may be far from the truth.", "The chief couplings in meV, each with the first atom's number of such neighbours: Pu–Pu −0.04 (4 at 8.94 Å).", "All of one atom's couplings add up to: Pu −0.16 meV.", "Cooled in UppASD, the model ends in a spiral or canted state, 0.16 meV per spin below this order. In that state the Pu–Pu pairs at 8.94 Å that are parallel in this order have a mean cosine of −1.00. The gain is under twice what the fit misses its own energies by, so it doesn't show which state is really lower.", "In a classical Monte Carlo (UppASD) the cooled state orders at 0.26 K, against 0.63 K in mean field. That state isn't the collinear order that was calculated. In one direction its order has next to no stiffness, since its layers or chains are hardly coupled or since couplings cancel, and a lone layer or chain of such spins never quite orders. So the Monte Carlo's figure is only an estimate: the temperature at which the order spreads across the finite sample that was simulated, or across one of its layers. Whether and where the real crystal orders would depend on its anisotropy and on quantum fluctuations, which are left out. The Curie–Weiss temperature is −0.63 K for these classical spins.", "The remaining notes are on the crystal's structure and ground state.", "The ground state's moments on plutonium are the spins alone, without the orbital moments that spin–orbit coupling brings. The real moments on plutonium, and their order, may be quite different, or they may vanish.", "The magnetic order is undecided, since the lowest states are too close to rank with confidence. The spins lie 8.2 Å or more apart and hardly couple, so they would be paramagnetic at all but the lowest temperatures.", "An order of the f orbitals shifts atoms by up to 0.06 Å, which is averaged out in the structure that is given."]}, "run_times": {"this_property": ["r²SCAN+U single point, 2 runs (20 atoms, 18 k-points, spin-polarised): 4.8 to 6.8 min each on 4 vCPUs (Intel Xeon).", "r²SCAN+U single point, 11 runs (40 atoms, spin-polarised): from 87 s to 5.2 min (both of those: 9 k-points) on 16 vCPUs, summing to 28 min.", "UppASD, classical Heisenberg Monte Carlo temperature scan with the model's ground state (2 spins and 4 couplings per cell, supercells of some thousands of spins): 97 s on 16 vCPUs (AMD EPYC).", "Together these used 8.6 vCPU-hours."]}}